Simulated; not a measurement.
{"formula": "Rb5RuO4F2", "space_group": "Amm2", "property": "refractive index and optical absorption", "method": {"name": "r²SCAN by independent particles, moved to HSE06's gap, without excitons, local fields, phonons or spin–orbit coupling", "program": "dft", "known_error": "We have no test on magnets, and in our tests on 54 other crystals with direct gaps over 1.2 eV, it missed the refractive index measured below the gap by 3% on average."}, "notes": ["The onsets share the error of HSE06's gap. In our one test on a magnet of a 4d or 5d metal HSE06's gap was about 2 eV wider than the measured one, and in 44 magnetic insulators of 3d metals it missed by 0.7 eV on average.", "The remaining notes are on the crystal's structure and ground state.", "r²SCAN can choose the wrong magnetic order, or give one to a crystal that really has none."], "caution": "Some of these results are doubtful; see the notes after them.", "values": {"refractive_index_at_long_wavelengths": 1.66, "electronic_permittivity": 2.75, "refractive_index_at_589_nm": 1.71, "refractive_index_at_589_nm_by_polarisation": {"along a": 1.71, "along b": 1.71, "along c": 1.7}, "birefringence_at_long_wavelengths": 0.009, "birefringence_at_589_nm": 0.012, "abbe_number": null, "onset_of_direct_absorption_at_1_per_μm_eV": 2.71, "onset_above_band_gap_eV": 0.91, "onset_of_direct_absorption_at_10_per_μm_eV": 3.19, "direct_absorption_at_589_nm_per_μm": 0, "efficiency_of_an_ideal_solar_cell_0.5_μm_thick_by_direct_absorption_percent": 4.5}, "structure": {"cell": {"a": 8.058, "b": 9.935, "c": 6.645}, "sites": [["Rb", "2a", 0, 0, 0], ["Rb", "8f", 0.2628, 0.1871, 0.4815], ["Ru", "2b", 0.5, 0, 0.982], ["O", "4c", 0.3192, 0, 0.1491], ["O", "4e", 0.5, 0.142, 0.8055], ["F", "4d", 0, 0.2204, 0.7419]], "relaxed_in": "r²SCAN", "starting_structure": "a calculated one from the Alexandria database"}, "ground_state": {"method": "r²SCAN", "program": "dft", "energy_above_hull_meV_per_atom": 49, "magnetic_order": "antiferromagnetic", "kind_of_order_is_decided_in_this_method": false}, "notes_on_the_results": {"notes": ["Every transition is moved up by 1.45 eV, which makes the least direct gap 1.89 eV, as in HSE06. The band gap in HSE06 is 1.80 eV, and without phonons nothing is absorbed between the two.", "The transition across r²SCAN's least direct gap is forbidden or nearly so: its Kane energy 2|p|²/m is under 0.01 eV. No transition at that point up to 3.0 eV higher has a mean Kane energy of 1 eV.", "Direct absorption that is under 1 per μm, but can still matter in a thick piece, begins at the least direct gap of 1.89 eV.", "Some polarisation reaches 1 per μm at 2.68 eV, and at 3.17 eV all of them do, a spread of 0.49 eV. By axis, it is first reached at 2.82 eV along a, 2.68 eV along b and 3.17 eV along c. In between, the strongest absorption falls back to 0.78 per μm, at 2.77 eV.", "Up to 9 eV, the mean ε₂, smoothed by 0.1 eV, has 6 peaks, of which the lowest in energy and the most prominent are 1.0 at 3.2 eV, 1.6 at 5.0 eV, 2.8 at 7.2 eV and 2.9 at 8.1 eV.", "The mean index rises by 0.0525 from 656 to 486 nm, for an Abbe number of 13.5, which doesn't count, since the crystal absorbs at or near those wavelengths.", "Sunlight (AM1.5G) offers 19.7 mA/cm² above the band gap of 1.80 eV, of which a film 500 nm thick on a mirror, with no reflection at its front, absorbs 3.4 by direct transitions. With only the radiative loss of a perfect absorber with that gap, a film's efficiency would be 4.5%. That is as uncertain as the absorption near the edge.", "The shift exceeds the gap that it corrects, so the strength of the absorption near the edge is uncertain. Where that absorption is strong, the index is uncertain too, even at long wavelengths. In a magnet one shift for all transitions is crude, and those within an ion's own shell, which colour many such crystals, are missing.", "The remaining notes are on the crystal's structure and ground state.", "The magnetic order is undecided, since the lowest states are too close to rank with confidence.", "Without a U, the gap in r²SCAN of a compound with moments on an open d shell can be several times too narrow.", "The ground state leaves out spin–orbit coupling, which is strong on Ru, and can change or remove the moments, and with them the order and any gap."]}, "run_times": {"this_property": ["HSE06 single point (24 atoms, 16 k-points, spin-polarised): 41 s on 32 vCPUs (Intel Xeon).", "r²SCAN single point with independent-particle optics (24 atoms, 72 k-points, 209 bands, k·p interpolation between the k-points, spin-polarised): 2.8 min on 16 vCPUs (Intel Xeon).", "r²SCAN single point with independent-particle optics (24 atoms, 72 k-points, 1 k-point for the optics, 40 empty bands, spin-polarised): 2.6 min on 16 vCPUs (Intel Xeon).", "Together these used 1.8 vCPU-hours."]}}